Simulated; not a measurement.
{"formula": "Nb3Mo2Ir", "space_group": "Cmmm", "property": "Bader charges", "method": {"name": "r²SCAN, with Bader's analysis of the density", "program": "our DFT code", "known_error": "In our tests on over 100 crystals, our DFT code's and VASP's mean charges of an element differed by 0.01 e in the median, and by about 0.3 e at most, in perchlorates, where our DFT code's match a calculation with all the electrons."}, "notes": ["Sites are numbered by element in the order of the structure's list, and are given only where an element's atoms differ by 0.05 e or more.", "A Bader charge is not an oxidation state: in a salt it's usually smaller, and in an alloy it also counts how the atoms share the space.", "Our own script averages the atoms' charges, and gives any maximum of the density on a bond between two like atoms of a non-metal or metalloid to those atoms.", "Electrons between the atoms, as in an electride, count as an atom's unless the density has a maximum there.", "The values leave out spin–orbit coupling."], "structure": {"cell": {"a": 4.522, "b": 13.5, "c": 3.238}, "sites": [["Nb", "2a", 0, 0, 0], ["Nb", "4i", 0, 0.331, 0], ["Mo", "4j", 0, 0.164, 0.5], ["Ir", "2c", 0.5, 0, 0.5]], "relaxed_in": "r²SCAN", "starting_structure": "a calculated one from the Alexandria database"}, "values": {"mean_charges_e": {"Nb": 0.9, "Mo": -0.49, "Ir": -1.71}, "charges_of_unlike_sites_e": {"Nb1": 1.03, "Nb2": 0.84}, "mean_basin_volumes_Å3": {"Nb": 14.0, "Mo": 17.6, "Ir": 21.5}}, "ground_state": {"method": "r²SCAN", "program": "our DFT code", "energy_above_hull_meV_per_atom": 11, "magnetic_order": "none"}, "run_times": {"this_property": ["Our DFT code, r²SCAN single point with Bader charges (6 atoms, 864 k-points): 27 s on 4 vCPUs (AMD EPYC)."]}}